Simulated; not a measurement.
{"formula": "Ca2RhZn2", "space_group": "Immm", "property": "plasma frequency and Fermi velocity", "method": {"name": "r²SCAN", "program": "The DFT code and BoltzTraP2 26.3.1", "known_error": "In our tests on 28 metals, its plasma frequencies missed the measured ones by 13% in the median and were mostly too high, most of all in the magnets Fe and FeSn, at 1.7 and 2.6 times the measured."}, "notes": ["BoltzTraP2 interpolated the bands from 5836 irreducible k-points. The sums over the Fermi surface are at 300 K, without spin–orbit coupling. The plasma frequency is Drude's, unscreened. All electrons are taken to have one mean free path λ, which isn't calculated. Correlations that make electrons heavier are left out."], "values": {"plasma_frequency_eV": 4.38, "rms_fermi_velocity_1e5_m_per_s": 5.88, "resistivity_times_mean_free_path_1e-16_ohm_m2": 16.1, "lowest_plasma_frequency_eV": 3.27, "highest_plasma_frequency_eV": 5.67, "resistivity_times_mean_free_path_along_best_axis_1e-16_ohm_m2": 10.3, "resistivity_times_mean_free_path_along_worst_axis_1e-16_ohm_m2": 24.7}, "structure": {"cell": {"a": 4.39, "b": 5.29, "c": 9.221}, "sites": [["Ca", "4i", 0, 0, 0.3101], ["Rh", "2b", 0, 0.5, 0.5], ["Zn", "4g", 0, 0.2432, 0]], "relaxed_in": "r²SCAN", "starting_structure": "a calculated one from the Alexandria database"}, "ground_state": {"method": "r²SCAN", "program": "dft", "energy_above_hull_meV_per_atom": 20, "magnetic_order": "none"}, "notes_on_the_results": {"notes": ["The plasma frequency is 5.67 eV along a, 3.84 along b and 3.27 along c, with a root mean square of 4.38. On their own k-mesh, these sums have 0.46 states per eV and atom at the Fermi level.", "The resistivity times λ is 10.3 × 10⁻¹⁶ Ω m² along a, 20.9 along b and 24.7 along c, with a harmonic mean of 16.1."]}, "run_times": {"this_property": ["r²SCAN single point with band energies, 6 runs (5 atoms, 432 k-points): from 13 s (bands at 132 k-points) to 26 s (bands at 320 k-points) on 4 vCPUs (AMD EPYC), summing to 2.1 min.", "r²SCAN single point with band energies, 4 runs (5 atoms, 432 k-points): from 10 s (bands at 903 k-points) to 23 s (bands at 2,918 k-points) on 16 vCPUs (AMD EPYC), summing to 72 s.", "BoltzTraP2, band interpolation and Boltzmann transport, 4 runs (5 atoms, 3 bands): from 5 s (132 irreducible k-points) to 28 s (2,155 irreducible k-points) on 4 vCPUs (AMD EPYC), summing to 46 s.", "BoltzTraP2, band interpolation and Boltzmann transport (5 atoms, 3 bands, 5,836 irreducible k-points): 1.7 min on 32 vCPUs (Intel Xeon).", "Together these used 85 vCPU-minutes."]}}